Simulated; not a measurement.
{"material": "amorphous SiO₂/largely crystalline HfO₂ with an oxide layer of 50% La and 50% Lu, at 10.9×10¹⁴ cations/cm²", "family": "thinner and thicker dipole layers between amorphous silica and largely crystalline hafnia", "design": {"dopant": "La", "codopant": "Lu", "share": 50, "cations": 12}, "added_cations_1e14_per_cm2": {"La": 5.44, "Lu": 5.44}, "method": "Learned potentials made this structure. NEP89 quenched the two films, and PET-MAD relaxed them, and then, with every mass set to 25 u, melted the middle of the stack at 5000 K, held it at 3200 K for 4.5 ps, cooled it to 1400 K in 9 ps and then to 100 K, and relaxed it. r²SCAN at 500 eV (PAW, Γ point, dipole correction) then relaxed it for up to 12 steps, towards 0.12 eV/Å. Atoms tagged 0 stayed where the potentials put them, and those tagged 2 moved as one body. The undoped stacks' and crystalline oxides' values were calculated beforehand in the DFT code, with the same PAW files. A threshold shift is the vacuum step of a blank, which is the same stack with a layer of HfO₂, less this stack's. The blank's layer has as many cations as this one. What HSE06 adds to the blank is taken from a blank with eight. No cell was tested for whether bonds still join the silica to the hafnia.", "check_against_measurements": "At this dose the method failed its check. With La, Al and Y, mean shifts from the blank were 0.37 V off, where predicting no shift gives 0.29, though the three came out in the measured order. From the stack with no layer, which wasn't the check's zero, they were 0.20 V off. The measured values were interpolated or scaled from other doses, and the other elements and quantities are unchecked at this one. Measured with La alone, in other stacks: −55 mV for each 10¹⁴/cm² (Suarez-Segovia et al., IEEE Electron Device Letters), and −0.35 V from a cap of unknown dose (Sato et al., VLSI Symposium 2008). No measured shift was compared for Lu.", "limits": "There is no silicon channel, gate metal or fixed charge, and the layer was put at the interface by hand. The potentials have no explicit long-range electrostatics. PET-MAD's energies favour large dipoles more than r²SCAN's do, so it probably exaggerates differences between layers. The slab's free faces can set its gap. The melt's height is fixed by an assumed volume for each oxide, which the added thickness mostly repeats.", "note": "This is one small glass. Its step scatters from glass to glass by 0.6 to 1.2 V, depending on the layer, so only the mean of many is a prediction. A state's shares are as the DFT code divides it among the atoms, and another division would give other shares.", "zero_of_the_shifts": "The blank only adds HfO₂ to HfO₂, which should shift nothing, yet its vacuum step lies 0.41 ± 0.05 V from that of the stack with no layer, for an unknown cause. So the zero of these shifts is unsure by about that much, and those from the blank were mostly more negative than the measured ones.", "threshold_shift_of_all_cells_V": {"mean": -0.626, "standard_error": 0.07, "cells": 127, "mean_from_the_stack_with_no_layer": -0.213}, "r2SCAN": {"vacuum_step_hafnia_less_silica_eV": -0.143, "slab_gap_eV": 3.847, "highest_filled_state_shares": {"O": 0.94, "Si": 0.0, "Hf": 0.04, "La": 0.02, "Lu": 0.0}, "lowest_empty_state_shares": {"O": 0.11, "Si": 0.01, "Hf": 0.0, "La": 0.88, "Lu": 0.0}, "threshold_shift_V": -1.584, "largest_force_left_eV_per_angstrom": 0.336, "dopants": {"La": {"effective_coordination_number": 5.43, "oxygen_bond_angstrom": 2.425, "share_of_its_oxygens_on_Si": 0.48, "share_of_its_oxygens_on_Hf": 0.45}, "Lu": {"effective_coordination_number": 5.19, "oxygen_bond_angstrom": 2.217, "share_of_its_oxygens_on_Si": 0.58, "share_of_its_oxygens_on_Hf": 0.38}}, "Si_O_Si_bridges": 38, "oxygens_on_one_Si": 20, "O_O_bonds": 0}, "structure_from_the_learned_potentials": {"cell_angstrom": [10.5, 10.5, 30.0], "elements": "O O O Si O Si Si Si Si O O O Si O O Si O O Si O Si O O Si O Si O Si O Si O O O O O Si O O Si O Si O O O O O O Si O O O O O O O Si O Si Si Si Si O Si O O O O O Si O O O O Hf O Hf Hf O O O O O O O O O Hf Hf O O O Hf O Hf O O O O Hf O Hf O O O Hf O Hf Hf O O O O Hf Hf Hf O Hf Hf O Hf O O O Hf Hf Hf O O O Hf O Hf O O O O O O O O Hf O O O La O O O La Lu La Lu O O Lu O La Lu O O La Lu O O La O O O Lu O O O O O", "tags": "101001111001011111000011000010001111110101010010000100011110101101010100221221221222211121211122222122112111212212211112111122121221112121111222111111111111111111111111111111", "positions_angstrom": [[3.092, 5.34, 9.666], [8.64, 5.703, 7.29], [2.093, 9.786, 8.99], [5.654, 4.928, 6.481], [6.681, 10.021, 8.59], [5.374, 0.42, 8.507], [1.634, 5.583, 15.401], [3.88, 6.522, 10.598], [1.695, 4.898, 8.973], [6.353, 4.644, 7.927], [8.553, 8.902, 7.172], [0.635, 2.675, 15.692], [1.719, 0.686, 8.272], [8.786, 9.687, 12.644], [8.482, 4.407, 9.662], [9.75, 9.52, 11.273], [4.384, 9.736, 7.919], [0.381, 0.176, 11.47], [2.967, 1.622, 5.702], [2.766, 3.223, 5.391], [8.082, 9.222, 8.67], [2.188, 3.916, 7.76], [7.751, 7.792, 9.442], [0.917, 1.625, 11.066], [8.873, 7.211, 5.143], [7.969, 4.474, 8.137], [9.904, 9.843, 5.131], [2.728, 4.519, 6.345], [9.318, 5.126, 11.879], [0.227, 0.651, 5.672], [0.451, 7.987, 6.513], [4.494, 1.259, 5.209], [6.958, 2.189, 14.036], [9.086, 9.922, 9.798], [9.376, 0.472, 14.995], [3.307, 8.771, 8.614], [1.312, 1.697, 9.468], [7.073, 6.924, 12.781], [8.563, 2.838, 5.749], [2.262, 1.954, 11.898], [8.208, 5.837, 5.72], [4.857, 1.1, 9.89], [2.876, 1.287, 7.296], [6.563, 3.615, 11.742], [8.455, 3.114, 7.363], [5.592, 3.574, 5.615], [1.922, 7.093, 14.908], [9.53, 8.482, 5.959], [0.432, 0.506, 7.288], [6.58, 5.996, 5.672], [1.726, 0.815, 5.01], [5.33, 5.825, 10.633], [4.114, 5.325, 6.606], [0.811, 6.047, 8.299], [7.326, 1.817, 5.334], [7.067, 6.102, 14.137], [6.126, 4.751, 14.114], [5.972, 8.662, 15.081], [8.831, 9.6, 14.269], [1.43, 6.865, 7.047], [6.099, 3.33, 13.275], [1.761, 5.754, 5.896], [9.759, 4.114, 10.747], [0.709, 4.312, 10.065], [8.563, 4.352, 5.064], [3.89, 8.025, 9.93], [5.712, 1.647, 7.448], [3.023, 6.56, 11.926], [5.797, 2.002, 5.877], [7.248, 9.711, 14.903], [2.737, 7.598, 7.677], [9.898, 2.016, 5.368], [8.118, 3.194, 23.176], [9.592, 10.193, 24.561], [9.6, 8.201, 20.678], [9.593, 3.193, 24.561], [1.754, 8.443, 23.458], [1.223, 3.138, 19.084], [0.387, 4.941, 24.929], [2.867, 6.693, 23.173], [4.304, 5.028, 20.878], [5.588, 6.695, 22.979], [8.446, 1.444, 24.99], [3.195, 4.943, 24.987], [8.116, 6.696, 23.177], [8.949, 1.222, 17.575], [7.93, 4.814, 19.672], [2.658, 1.533, 19.457], [0.387, 8.444, 24.932], [1.311, 6.622, 19.104], [5.587, 10.193, 22.98], [5.283, 10.222, 20.863], [6.752, 4.898, 21.368], [0.202, 10.058, 20.859], [0.341, 3.192, 22.973], [5.636, 1.443, 24.936], [2.87, 3.193, 23.173], [8.447, 8.445, 24.99], [4.341, 3.192, 24.563], [4.029, 1.353, 21.106], [7.005, 1.444, 23.465], [3.194, 1.444, 24.986], [9.062, 8.533, 17.82], [3.982, 3.011, 19.304], [7.006, 4.944, 23.463], [6.788, 8.55, 21.34], [0.436, 6.668, 20.858], [0.246, 3.375, 20.856], [0.338, 10.192, 22.974], [9.116, 2.92, 19.692], [0.339, 6.694, 22.974], [8.448, 4.946, 24.989], [7.652, 1.442, 19.249], [7.003, 8.444, 23.466], [1.756, 4.941, 23.458], [6.23, 1.403, 17.113], [7.75, 1.52, 15.793], [5.249, 3.221, 20.874], [4.375, 6.777, 18.923], [4.338, 10.193, 24.564], [6.614, 3.268, 19.293], [3.001, 1.772, 17.308], [1.119, 10.421, 19.114], [5.38, 6.744, 20.732], [1.755, 1.444, 23.457], [9.592, 6.694, 24.561], [1.526, 8.472, 21.286], [5.636, 4.942, 24.934], [1.921, 9.372, 16.805], [4.339, 6.692, 24.564], [5.591, 3.192, 22.979], [4.484, 0.492, 17.011], [7.11, 6.748, 19.468], [8.511, 3.264, 15.932], [3.194, 8.443, 24.985], [1.217, 1.483, 21.224], [0.387, 1.444, 24.929], [9.558, 5.152, 20.818], [4.275, 8.497, 20.886], [6.694, 1.455, 21.211], [7.967, 8.632, 19.605], [2.866, 10.193, 23.174], [8.115, 10.194, 23.177], [5.635, 8.443, 24.938], [3.022, 4.958, 18.718], [4.956, 8.785, 13.847], [6.619, 7.171, 15.353], [4.009, 10.491, 18.943], [4.561, 3.336, 10.703], [9.067, 6.73, 16.49], [2.748, 2.76, 15.073], [1.348, 7.371, 12.778], [10.401, 8.066, 11.409], [4.561, 2.771, 13.056], [3.04, 8.852, 15.131], [2.282, 9.257, 13.184], [2.781, 8.444, 18.958], [10.064, 3.381, 17.437], [2.854, 4.884, 16.212], [8.934, 0.09, 20.146], [9.746, 3.754, 14.024], [10.388, 10.03, 17.013], [10.074, 2.624, 11.382], [1.535, 4.895, 21.321], [3.916, 0.136, 12.589], [6.589, 10.129, 19.208], [8.544, 5.691, 14.645], [5.028, 9.039, 16.382], [7.451, 6.32, 10.876], [9.66, 8.446, 15.029], [0.292, 5.468, 16.314], [3.802, 0.559, 15.006], [8.794, 5.148, 17.92], [1.354, 4.8, 13.981]]}, "structure_after_r2SCAN": {"cell_angstrom": [10.5, 10.5, 30.0], "elements": "O O O Si O Si Si Si Si O O O Si O O Si O O Si O Si O O Si O Si O Si O Si O O O O O Si O O Si O Si O O O O O O Si O O O O O O O Si O Si Si Si Si O Si O O O O O Si O O O O Hf O Hf Hf O O O O O O O O O Hf Hf O O O Hf O Hf O O O O Hf O Hf O O O Hf O Hf Hf O O O O Hf Hf Hf O Hf Hf O Hf O O O Hf Hf Hf O O O Hf O Hf O O O O O O O O Hf O O O La O O O La Lu La Lu O O Lu O La Lu O O La Lu O O La O O O Lu O O O O O", "tags": "101001111001011111000011000010001111110101010010000100011110101101010100221221221222211121211122222122112111212212211112111122121221112121111222111111111111111111111111111111", "positions_angstrom": [[3.155, 5.405, 9.593], [8.64, 5.703, 7.29], [2.102, 9.802, 9.003], [5.654, 4.928, 6.481], [6.681, 10.021, 8.59], [5.363, 0.394, 8.48], [1.814, 5.455, 15.078], [3.756, 6.569, 10.699], [1.743, 4.932, 8.963], [6.353, 4.644, 7.927], [8.553, 8.902, 7.172], [0.544, 2.465, 15.358], [1.719, 0.686, 8.272], [8.728, 9.83, 12.301], [8.588, 4.445, 9.604], [9.782, 9.604, 11.061], [4.387, 9.694, 7.892], [0.462, 0.212, 11.333], [2.967, 1.622, 5.702], [2.766, 3.223, 5.391], [8.082, 9.222, 8.67], [2.188, 3.916, 7.76], [7.748, 7.822, 9.454], [0.937, 1.698, 11.011], [8.873, 7.211, 5.143], [7.969, 4.474, 8.137], [9.904, 9.843, 5.131], [2.728, 4.519, 6.345], [9.41, 5.226, 11.798], [0.227, 0.651, 5.672], [0.451, 7.987, 6.513], [4.494, 1.259, 5.209], [7.356, 2.22, 13.549], [9.151, 10.029, 9.602], [9.368, 0.343, 14.734], [3.299, 8.765, 8.619], [1.361, 1.758, 9.425], [7.476, 7.1, 12.742], [8.563, 2.838, 5.749], [2.267, 2.042, 11.872], [8.208, 5.837, 5.72], [4.767, 1.039, 9.843], [2.876, 1.287, 7.296], [6.686, 3.68, 11.349], [8.455, 3.114, 7.363], [5.592, 3.574, 5.615], [1.685, 7.07, 14.945], [9.53, 8.482, 5.959], [0.432, 0.506, 7.288], [6.58, 5.996, 5.672], [1.726, 0.815, 5.01], [5.239, 5.968, 10.835], [4.114, 5.325, 6.606], [0.811, 6.047, 8.299], [7.326, 1.817, 5.334], [7.404, 6.204, 14.072], [6.717, 4.744, 13.756], [5.97, 8.571, 14.703], [8.853, 9.527, 13.891], [1.43, 6.865, 7.047], [6.394, 3.364, 12.934], [1.761, 5.754, 5.896], [9.825, 4.173, 10.688], [0.812, 4.327, 10.086], [8.563, 4.352, 5.064], [3.815, 8.089, 10.008], [5.712, 1.647, 7.448], [2.711, 6.536, 11.877], [5.797, 2.002, 5.877], [7.295, 9.535, 14.532], [2.737, 7.598, 7.677], [9.898, 2.016, 5.368], [8.144, 3.492, 22.665], [9.618, 10.491, 24.05], [9.637, 8.474, 20.171], [9.619, 3.491, 24.05], [1.78, 8.74, 22.947], [1.308, 3.374, 18.634], [0.413, 5.239, 24.418], [2.893, 6.99, 22.662], [4.332, 5.286, 20.362], [5.614, 6.992, 22.468], [8.472, 1.742, 24.478], [3.221, 5.241, 24.476], [8.142, 6.994, 22.666], [8.926, 1.334, 17.229], [7.984, 5.106, 19.153], [2.752, 1.792, 18.971], [0.413, 8.741, 24.421], [1.222, 6.911, 18.516], [5.613, 10.491, 22.469], [5.347, 10.477, 20.347], [6.785, 5.205, 20.844], [0.259, 10.332, 20.389], [0.367, 3.49, 22.462], [5.661, 1.74, 24.425], [2.895, 3.491, 22.662], [8.473, 8.743, 24.479], [4.367, 3.49, 24.052], [4.11, 1.656, 20.604], [7.03, 1.742, 22.954], [3.22, 1.742, 24.475], [9.35, 8.843, 17.342], [4.046, 3.284, 18.739], [7.032, 5.242, 22.952], [6.859, 8.854, 20.803], [0.437, 6.932, 20.337], [0.325, 3.668, 20.386], [0.364, 10.49, 22.463], [9.197, 3.188, 19.239], [0.365, 6.991, 22.463], [8.474, 5.244, 24.478], [7.746, 1.708, 18.928], [7.028, 8.742, 22.955], [1.782, 5.239, 22.947], [6.041, 1.455, 16.34], [7.77, 1.519, 15.456], [5.282, 3.515, 20.349], [4.372, 7.012, 18.442], [4.364, 10.49, 24.053], [6.694, 3.526, 18.791], [2.962, 1.878, 16.804], [1.16, 10.738, 18.64], [5.432, 6.993, 20.215], [1.781, 1.741, 22.946], [9.618, 6.991, 24.05], [1.564, 8.731, 20.77], [5.662, 5.24, 24.422], [2.148, 9.62, 16.405], [4.365, 6.99, 24.052], [5.616, 3.49, 22.468], [4.343, 0.499, 16.461], [7.171, 7.037, 18.951], [8.419, 3.324, 15.714], [3.22, 8.741, 24.474], [1.29, 1.759, 20.752], [0.412, 1.742, 24.418], [9.584, 5.419, 20.351], [4.345, 8.752, 20.427], [6.743, 1.732, 20.756], [8.044, 8.904, 19.06], [2.892, 10.491, 22.663], [8.141, 10.492, 22.666], [5.66, 8.741, 24.428], [3.031, 5.174, 18.106], [4.945, 8.67, 13.447], [6.46, 7.07, 15.105], [4.074, 10.71, 18.507], [4.565, 3.371, 10.61], [9.941, 6.951, 16.295], [2.674, 2.636, 14.504], [0.874, 7.287, 12.743], [10.379, 8.134, 11.108], [4.806, 2.934, 12.884], [3.059, 8.706, 14.777], [2.137, 9.069, 12.935], [2.816, 8.685, 18.575], [10.09, 3.474, 17.107], [3.217, 4.819, 15.536], [8.976, 0.363, 19.8], [9.619, 3.747, 13.844], [10.627, 10.486, 16.634], [10.076, 2.663, 11.304], [1.579, 5.205, 20.798], [3.744, -0.202, 12.12], [6.68, 10.426, 18.694], [8.868, 5.906, 14.698], [5.011, 9.057, 15.952], [7.418, 6.318, 10.877], [9.86, 8.339, 14.275], [0.767, 5.15, 16.292], [3.709, 0.488, 14.449], [9.024, 5.45, 17.516], [1.25, 4.839, 13.686]]}, "run_times": ["melt and quench of 2 cells with the learned potential PET-MAD, 64 runs (174 atoms): 2,757 to 5,370 s each on 4 vCPUs (AMD EPYC, Intel Xeon).", "r²SCAN relaxation, 128 runs (174 atoms): 119 to 1,285 s each on 16 vCPUs (AMD EPYC, Intel Xeon).", "HSE06 single point, 3 runs (174 atoms): 583 to 1,109 s each on 16 vCPUs (AMD EPYC, Intel Xeon)."]}